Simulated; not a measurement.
{"formula": "MgNiRh", "space_group": "Imma", "property": "Bader charges", "method": {"name": "r²SCAN, with Bader's analysis of the density", "program": "our DFT code", "known_error": "In our tests on over 100 crystals, our DFT code's and VASP's mean charges of an element differed by 0.01 e in the median, and by about 0.3 e at most, in perchlorates, where our DFT code's match a calculation with all the electrons."}, "notes": ["A Bader charge is not an oxidation state: in a salt it's usually smaller, and in an alloy it also counts how the atoms share the space.", "Our own script averages the atoms' charges, and gives any maximum of the density on a bond between two like atoms of a non-metal or metalloid to those atoms.", "Electrons between the atoms, as in an electride, count as an atom's unless the density has a maximum there."], "values": {"mean_charges_e": {"Mg": 1.62, "Ni": -0.41, "Rh": -1.21}, "mean_basin_volumes_Å3": {"Mg": 5.7, "Ni": 14.9, "Rh": 22.1}}, "structure": {"cell": {"a": 4.769, "b": 5.156, "c": 6.949}, "sites": [["Mg", "4e", 0, 0.25, 0.624], ["Ni", "4c", 0.25, 0.25, 0.25], ["Rh", "4a", 0, 0, 0]], "relaxed_in": "r²SCAN", "starting_structure": "a calculated one from the Alexandria database"}, "ground_state": {"method": "r²SCAN", "program": "our DFT code", "energy_above_hull_meV_per_atom": 62, "magnetic_order": "none"}, "run_times": {"this_property": ["Our DFT code, r²SCAN single point with Bader charges (6 atoms, 1,152 k-points): 26 s on 4 vCPUs (AMD EPYC)."]}}